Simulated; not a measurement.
{"formula": "RbInZrF6", "space_group": "P-31c", "property": "spin–orbit splittings at the band edges", "method": {"name": "r²SCAN with spin–orbit coupling", "program": "dft", "known_error": "In our tests on 11 semiconductors with no atom heavier than tellurium, r²SCAN's split-off energies were typically 5% under the measured ones (in Carrier and Wei, arXiv:cond-mat/0403409), while its gaps are usually too narrow, and its spin splittings have had only one test against measurement (Sakano et al., arXiv:1205.3005)."}, "notes": ["The bands, and so the gap, were made self-consistent with spin–orbit coupling, with no atom moved.", "The crystal has an inversion, which with time reversal keeps every level twofold, so no band's spins are split.", "The remaining notes are on the crystal's structure and ground state.", "The gap of a halide in r²SCAN is typically 25 to 35% too narrow, by our tests."], "structure": {"cell": {"a": 6.846, "c": 8.137}, "sites": [["Rb", "2c", "1/3", "2/3", 0.25], ["In", "2b", 0, 0, 0], ["Zr", "2d", "2/3", "1/3", 0.25], ["F", "12i", 0.0965, 0.4158, 0.6112]], "relaxed_in": "r²SCAN", "starting_structure": "a calculated one from the Alexandria database"}, "values": {"r²SCAN_gap_without_the_coupling_eV": 2.63, "r²SCAN_gap_with_the_coupling_eV": 2.62, "valence_top_at": "Γ", "conduction_bottom_at": "Γ", "valence_spin_splitting_meV": 0, "valence_spin_splitting_coefficient_α_eV_Å": 0, "conduction_spin_splitting_meV": 0, "conduction_spin_splitting_coefficient_α_eV_Å": 0}, "ground_state": {"method": "r²SCAN", "program": "dft", "energy_above_hull_meV_per_atom": 81, "magnetic_order": "none"}, "notes_on_the_results": {"notes": ["Without the coupling, neither edge is a threefold level that lies clear of the other bands, so no split-off energy is given."]}, "run_times": {"this_property": ["r²SCAN+SOC single point with band energies (18 atoms, 48 k-points, with a search for the band edges over many further k-points): 12 s on 16 vCPUs (Intel Xeon)."]}}